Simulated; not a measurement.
{"formula": "K5V3Cl12", "space_group": "P-62m", "property": "magnetic ground state among collinear orders", "method": {"name": "r²SCAN+U+rVV10 (U = 1 eV on V)", "program": "dft", "known_error": "On oxides and halides with a U in our tests, it told rightly whether a magnet has a net moment or is an antiferromagnet in 158 of 184, missed measured ordered moments by 0.3 μB on average, and gave an order to 10 of 11 that really have none. Its competing phases and elements may have used any of our builds. Put on one zero, their energies agreed within 0.13 meV per atom in nine of ten, but about one magnetic run in fifty ended in another state."}, "notes": ["The moments are spins alone, and a site's is that within a sphere whose radius is about 0.4 of its atom's shortest bond.", "The polarisation is averaged over about 0.1 eV."], "caution": "Some of these results are doubtful; see the notes after them.", "values": {"magnetic_order": "ferromagnetic", "kind_of_order_is_decided_in_this_method": false, "net_moment_μB_per_formula_unit": 8.0, "magnetisation_T": 0.18, "site_moments_μB": {"V": 2.27}, "spin_polarisation_at_fermi_level_percent": 100, "whole_band_gap_of_the_insulating_spin_eV": 5.31, "list_of_orders": [{"order": "parallel spins", "energy_meV_per_magnetic_atom": 0}, {"order": "spins opposed in none of the V–V pairs at 3.80 Å, none at 7.12 Å and 2/3 at 7.19 Å", "energy_meV_per_magnetic_atom": 0.0}, {"order": "spins opposed in none of the V–V pairs at 3.80 Å, 2/3 at 7.12 Å and 1/3 at 7.19 Å", "energy_meV_per_magnetic_atom": 0.1}, {"order": "spins opposed in none of the V–V pairs at 3.80 Å, 2/3 at 7.12 Å and 2/3 at 7.19 Å", "energy_meV_per_magnetic_atom": 0.1}, {"order": "spins opposed in all of the V–V pairs at 3.80 Å, none at 7.12 Å and none at 7.19 Å", "energy_meV_per_magnetic_atom": 42}]}, "structure": {"cell": {"a": 12.415, "c": 3.805}, "sites": [["K", "2c", "1/3", "2/3", 0], ["K", "3f", 0.2834, 0, 0], ["V", "3g", 0.6689, 0, 0.5], ["Cl", "3f", 0.5384, 0, 0], ["Cl", "3f", 0.803, 0, 0], ["Cl", "6k", 0.2145, 0.4411, 0.5]], "relaxed_in": "r²SCAN+U+rVV10 (U = 1 eV on V)", "starting_structure": "a calculated one from the Alexandria database"}, "ground_state": {"method": "r²SCAN+U+rVV10", "program": "dft", "energy_above_hull_meV_per_atom": 15}, "notes_on_the_results": {"notes": ["By their coarse meshes of k-points, the list's energies can be several meV off.", "The magnetic order is undecided, since the lowest states are too close to rank with confidence. One of them has opposed spins and no net moment, and the values are for another.", "This is the lowest state found from ten collinear starts. The list's distances and energies, per V, are from rougher runs with fewer k-points, on the structure relaxed from parallel spins. With the full k-points, and relaxed only where that promised a gain, the best other state lies 0.1 meV per V higher. The best other state turns over less often than the simplest orders do, as with two layers up and two down, or unevenly, as with one spin in four. Against parallel spins, the lowest of the simplest lies at +41 meV per V with the full k-points. The list leaves out further states, from +15.4 up.", "The electrons with a U may settle in several states, and this is the lowest that a search found in this cell.", "It is a half-metal, with its gap in the minority spin.", "The crystal comes out as a metal with its U, which suits insulators: a U favours moments, and an order of charges or orbitals that would open a gap can be missed."]}}